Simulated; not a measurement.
{"formula": "Pt8Cu2Au", "space_group": "C2/m", "property": "Mössbauer parameters", "of": {"nucleus": "197Au"}, "method": {"name": "r²SCAN", "program": "dft", "known_error": "Those of linear gold(I) were 11 to 38% too small, and those of square-planar gold(III) up to 1.9 mm/s off, most of all where the measured one is near zero."}, "notes": ["Spin–orbit coupling is left out, which can move the gradients at and beside Pt and Au. In our tests it moved some heavy elements' by next to nothing, and Bi's in Bi₂Se₃ by over half."], "values": {"sites": {"Au": {"isomer_shift_mm_per_s": null, "quadrupole_splitting_mm_per_s": -0.28, "Vzz_1e21_V_per_m2": -2.59, "asymmetry": 0.1, "Vzz_axis": "at 61° to its shortest bond (to Pt)"}}}, "structure": {"cell": {"a": 14.124, "b": 3.871, "c": 6.201, "beta": 105.3}, "sites": [["Pt", "4i", 0.0973, 0, 0.4566], ["Pt", "4i", 0.184, 0, 0.9112], ["Pt", "4i", 0.3572, 0, 0.8018], ["Pt", "4i", 0.4503, 0, 0.279], ["Cu", "4i", 0.272, 0, 0.3647], ["Au", "2a", 0, 0, 0]], "relaxed_in": "r²SCAN", "starting_structure": "a calculated one from the Alexandria database"}, "ground_state": {"method": "r²SCAN", "program": "dft", "energy_above_hull_meV_per_atom": 55, "magnetic_order": "none"}, "notes_on_the_results": {"notes": ["The parameters are for atoms at rest. Velocities are for the γ ray of 77.3 keV. The splitting has the sign of eQVzz, for the ground level's tabulated quadrupole moment Q of +547 mb (Stone, IAEA, INDC(NDS)-0833, 2021).", "At Au the isomer shift comes out as +0.08 mm/s.", "By Löwdin's projections in the DFT code, Au's d orbitals hold 9.65 electrons, and dxy + dx²−y² − (dxz + dyz)/2 − dz² is 0.00, with z along the axis of Vzz. These counts move charge from anions to cations, so they compare only between sites with like neighbours, and to about 0.03 electron. A positive imbalance makes Vzz more positive, but uneven p orbitals, which aren't counted, often outweigh it.", "The isomer shift is against a source in Pt, from the density at the nucleus by a straight line that is fitted to the measured shifts of 12 sites. It misses those by nearly a fifth of their range, so the shift isn't given as a value."]}, "run_times": {"this_property": ["r²SCAN single point with electric field gradients (11 atoms, 1,250 k-points): 29 s on 16 vCPUs (Intel Xeon).", "r²SCAN single point with electric field gradients on a coarser k-mesh as a check (11 atoms, 600 k-points): 2.2 min on 4 vCPUs (Intel Xeon).", "r²SCAN single point (11 atoms, 600 k-points): 26 s on 16 vCPUs (AMD EPYC).", "Together these used 24 vCPU-minutes."]}}